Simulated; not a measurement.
{"formula": "Hf4VIr3", "space_group": "I4/mmm", "property": "Mössbauer parameters", "of": {"nucleus": "193Ir"}, "method": {"name": "r²SCAN", "program": "dft", "known_error": "These runs use the DFT code's usual PAW data, as the ground state did."}, "notes": ["The hyperfine field rests on the calculated magnetic order, leaves out its orbital and dipolar parts, which can be as large, and isn't given as a value. It has hardly been tested at this nucleus, and may be several times off.", "Spin–orbit coupling is left out, which can move the gradients at and beside Hf and Ir. In our tests it moved some heavy elements' by next to nothing, and Bi's in Bi₂Se₃ by over half.", "The gradients are those of the magnetic state, whose order, uneven filling of the orbitals or slight distortion can give a site a gradient or an asymmetry that the structure's symmetry forbids.", "The remaining notes are on the crystal's structure and ground state.", "r²SCAN can give a metal moments that are too large, or that the real one lacks, and can choose the wrong order."], "caution": "The crystal's structure or ground state is in some doubt; see the notes after the results.", "values": {"sites": {"Ir1": {"isomer_shift_mm_per_s": 1.46, "quadrupole_splitting_mm_per_s": 2.62, "Vzz_1e21_V_per_m2": 17.0, "asymmetry": 0, "Vzz_axis": "along c", "contact_hyperfine_field_T": null}, "Ir2": {"isomer_shift_mm_per_s": 1.45, "quadrupole_splitting_mm_per_s": -1.82, "Vzz_1e21_V_per_m2": -11.8, "asymmetry": 0, "Vzz_axis": "along c", "contact_hyperfine_field_T": null}}, "mean_isomer_shift_mm_per_s": 1.45}, "structure": {"cell": {"a": 4.649, "c": 12.805}, "sites": [["Hf", "8g", 0, 0.5, 0.1252], ["V", "2a", 0, 0, 0], ["Ir", "2b", 0, 0, 0.5], ["Ir", "4e", 0, 0, 0.248]], "relaxed_in": "r²SCAN", "starting_structure": "a calculated one from the Alexandria database"}, "ground_state": {"method": "r²SCAN", "program": "dft", "energy_above_hull_meV_per_atom": 62, "magnetic_order": "ferromagnetic", "kind_of_order_is_decided_in_this_method": false}, "notes_on_the_results": {"notes": ["The parameters are for atoms at rest. Velocities are for the γ ray of 73 keV. The splitting has the sign of eQVzz, for the ground level's tabulated quadrupole moment Q of +751 mb (Stone, IAEA, INDC(NDS)-0833, 2021). A site's number counts its element's sites in the structure's order.", "At Ir1 the calculation gives a contact hyperfine field of −9.6 T, counted as positive along the crystal's net spin moment.", "At Ir2 the calculation gives a contact hyperfine field of −17.2 T, counted as positive along the crystal's net spin moment.", "By Löwdin's projections in the DFT code, Ir1's d orbitals hold 7.87 electrons, and dxy + dx²−y² − (dxz + dyz)/2 − dz² is +0.01, with z along the axis of Vzz; Ir2's d orbitals hold 8.02 electrons, and dxy + dx²−y² − (dxz + dyz)/2 − dz² is +0.06, with z along the axis of Vzz. These counts move charge from anions to cations, so they compare only between sites with like neighbours, and to about 0.03 electron. A positive imbalance makes Vzz more positive, but uneven p orbitals, which aren't counted, often outweigh it.", "The isomer shift is against Ir metal, from the density at the nucleus by a straight line that is fitted to the measured shifts of 7 sites. So few sites make the known error itself unsure, and five of them are complex ions, which we calculated in salts of our own choice.", "The remaining notes are on the crystal's structure and ground state.", "The magnetic order is undecided, since the lowest states are too close to rank with confidence."]}, "run_times": {"this_property": ["r²SCAN single point with electric field gradients (8 atoms, 3,087 k-points, spin-polarised): 89 s on 16 vCPUs (Intel Xeon).", "r²SCAN single point with electric field gradients on a coarser k-mesh as a check (8 atoms, 1,600 k-points, spin-polarised): 5.5 min on 4 vCPUs (Intel Xeon).", "r²SCAN single point (8 atoms, 784 k-points, spin-polarised): 1.9 min on 4 vCPUs (AMD EPYC).", "Together these used 53 vCPU-minutes."]}}